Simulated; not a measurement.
{"formula": "Cr2TiS4", "space_group": "C2/m", "property": "magnetic ground state among collinear orders", "method": {"name": "r²SCAN", "program": "dft", "known_error": "On metals of V to Ni other than oxides and halides in our tests, it told rightly whether a magnet has a net moment or is an antiferromagnet in 82 of 96, made strong magnets' net moments 14% too large on average, and gave moments to 13 of 22 that have no magnetic order."}, "notes": ["The moments are spins alone, and a site's is that within a sphere whose radius is about 0.4 of its atom's shortest bond.", "A label such as S1 counts that element's sites, in the structure's order.", "The polarisation is averaged over about 0.1 eV.", "Moments that are too large can reverse the polarisation's sign, as they do in iron.", "In our tests r²SCAN made most magnetic metals' net moments too large, a few by over half. A weak moment can be several times too large, and even a large one may not be real."], "caution": "Some of these results are doubtful; see the notes after them.", "structure": {"cell": {"a": 13.011, "b": 3.469, "c": 6.141, "beta": 117.67}, "sites": [["Cr", "4i", 0.2639, 0, 0.278], ["Ti", "2a", 0, 0, 0], ["S", "4i", 0.1292, 0, 0.4477], ["S", "4i", 0.3649, 0, 0.0245]], "relaxed_in": "r²SCAN", "starting_structure": "a calculated one from the Materials Project"}, "values": {"magnetic_order": "ferromagnetic", "kind_of_order_is_decided_in_this_method": false, "net_moment_μB_per_formula_unit": 7.95, "magnetisation_T": 0.75, "site_moments_μB": {"Cr": 2.97, "Ti": 1.08, "S1": -0.09, "S2": -0.05}, "spin_polarisation_at_fermi_level_percent": 16, "list_of_orders": [{"order": "parallel spins", "energy_meV_per_magnetic_atom": 0}, {"order": "spins opposed in none of the Cr–Ti pairs at 3.04 Å, 1/4 of the Cr–Cr pairs at 3.39 Å, 1/4 at 3.70 Å, 1/4 of the Cr–Ti pairs at 4.41 Å, half at 4.61 Å and none of the Cr–Cr pairs at 5.44 Å", "energy_meV_per_magnetic_atom": 14.0}, {"order": "spins opposed in none of the Cr–Ti pairs at 3.04 Å, none of the Cr–Cr pairs at 3.39 Å, all at 3.70 Å, none of the Cr–Ti pairs at 4.41 Å, none at 4.61 Å and all of the Cr–Cr pairs at 5.44 Å", "energy_meV_per_magnetic_atom": 18.8}, {"order": "spins opposed in all of the Cr–Ti pairs at 3.04 Å, all of the Cr–Cr pairs at 3.39 Å, all at 3.70 Å, none of the Cr–Ti pairs at 4.41 Å, all at 4.61 Å and none of the Cr–Cr pairs at 5.44 Å", "energy_meV_per_magnetic_atom": 52}]}, "ground_state": {"method": "r²SCAN", "program": "dft", "energy_above_hull_meV_per_atom": 10}, "notes_on_the_results": {"notes": ["By their coarse meshes of k-points, the list's energies can be several meV off.", "The magnetic order is undecided, since the lowest states are too close to rank with confidence. One of them has opposed spins and no net moment, and the values are for another.", "This is the lowest state found from 17 collinear starts. The list's distances and energies, per Cr or Ti atom, are from rougher runs with fewer k-points, on the structure relaxed from parallel spins. With the two compared states relaxed and with the full k-points, the best other state lies 0.6 meV per Cr or Ti atom higher. The best other state turns over less often than the simplest orders do, as with two layers up and two down. Against parallel spins, one of the simplest lies at +14.8 meV per Cr or Ti atom with the full k-points, and any that had only a rougher run may lie lower. The gap depends on the order: in r²SCAN and on the same k-points, another state, with opposed spins and no net moment, has a gap of 0.24 eV. The list leaves out further states, from +42 up.", "By our own fit to the orders' energies, the couplings compete. So a non-collinear order, which this search leaves out, may be lower.", "It isn't a half-metal: the minority spin has a gap of 1.52 eV, but the Fermi level lies 0.10 eV above it.", "The ground state's bands, in r²SCAN, touch or overlap only slightly, and that functional can close a real gap."]}}